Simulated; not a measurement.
{"formula": "Ba2MnN3", "space_group": "Cmce", "property": "effective masses", "method": {"name": "r²SCAN without spin–orbit coupling or phonons, as the bare bands' conductivity masses, averaged over each edge's carriers at 300 K", "program": "The DFT code and BoltzTraP2 26.3.1", "known_error": "We have no test on magnets, whose masses depend strongly on the functional."}, "notes": ["A carrier's mass is the harmonic mean over directions.", "The distance to the next band is the least at one k-point, among the states within 0.1 eV of the edge.", "The moments are held in their order, which a real crystal may have lost at 300 K. Another order, even of nearly the same energy, can halve or double a heavy mass.", "Coordinates of k are in the reciprocal axes of the conventional cell.", "The remaining notes are on the crystal's structure and ground state.", "r²SCAN can choose the wrong magnetic order, or give one to a crystal that really has none."], "caution": "Some of these results are doubtful; see the notes after them.", "values": {"electron_mass_mₑ": 1.8, "electron_masses_by_direction_mₑ": {"along c": 1.1, "along a": 2.2, "along b": 3.4}, "electron_density_of_states_mass_mₑ": 2.3, "effective_density_of_conduction_states_at_300_K_per_cm3": 8.6e+19, "conduction_bottom_at": "zone-boundary point k = (0, 1, 0)", "distance_to_the_next_conduction_band_of_its_spin_eV": 0.0, "hole_mass_mₑ": 1.3, "hole_masses_by_direction_mₑ": {"along a": 0.63, "along c": 2.4, "along b": 3.4}, "hole_density_of_states_mass_mₑ": 1.5, "effective_density_of_valence_states_at_300_K_per_cm3": 4.8e+19, "valence_top_at": "Γ", "distance_to_the_next_valence_band_of_its_spin_eV": 0.0}, "structure": {"cell": {"a": 5.773, "b": 11.524, "c": 12.835}, "sites": [["Ba", "8f", 0, 0.0592, 0.1442], ["Ba", "8f", 0, 0.141, 0.5793], ["Mn", "8f", 0, 0.2433, 0.3314], ["N", "8e", 0.25, 0.2718, 0.25], ["N", "8f", 0, 0.0963, 0.3649], ["N", "8f", 0, 0.1684, 0.9408]], "relaxed_in": "r²SCAN", "starting_structure": "a calculated one from the Alexandria database"}, "ground_state": {"method": "r²SCAN", "program": "dft", "energy_above_hull_meV_per_atom": 0, "magnetic_order": "antiferromagnetic"}, "notes_on_the_results": {"notes": ["The gap of these bands, 0.31 eV, is well under HSE06's, 1.35, but HSE06 can overstate the gaps of such compounds, so either may be the nearer.", "The real crystal may be a metal, without these band edges.", "The remaining notes are on the crystal's structure and ground state.", "Without a U, the gap in r²SCAN of a compound with moments on an open d shell can be several times too narrow."]}, "run_times": {"this_property": ["r²SCAN single point with band energies, 5 runs (24 atoms, 120 k-points, spin-polarised): from 38 s (bands at 34 k-points) to 3.4 min (bands at 320 k-points) on 16 vCPUs (AMD EPYC), summing to 10 min.", "BoltzTraP2, band interpolation and Boltzmann transport (24 atoms, 12 bands, 442 irreducible k-points): 5 s on 4 vCPUs (AMD EPYC).", "Together these used 2.8 vCPU-hours."]}}